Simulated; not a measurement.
{"material": "CuPd(110) on Si₃N₄(0001) (β-silicon nitride structure)", "family": "metal films on covalent crystals", "design": {"metal": "CuPd(110)", "substrate": "Si3N4(0001)"}, "interface": "CuPd(110) on Si₃N₄(0001) (β-silicon nitride structure)", "metal_structure": "caesium chloride", "model": "A clean film on a clean face, at 0 K. It is strained to a common cell with at least six of its atoms to a layer, and never to a smaller one or a multiple of that, even where the two lattices match, so it usually meets the face at many different sites. The work of adhesion is the work to part them, or twice the metal's surface energy if that is less. The contact angle follows from it by the Young–Dupré equation.", "method": "r²SCAN+rVV10 with PAW at 450 eV, in the DFT code. The learned potential PET-MAD searched for the face's reconstruction and the film's placing, and DFT relaxed the lowest that it found, with the ceramic's lower half held and the film's outer layers rigid. There is no dipole correction. Each material's crystal and surface energy, and an insulator's band edges, were calculated once beforehand, and aren't among this design's timed runs.", "check_against_measurements": {"summary": "This method failed its check. The work of adhesion was compared with published wetting, mostly read at second hand. Nearly all is of liquid drops, whose works were divided by 0.78, the median ratio of the liquids' measured tensions to the calculated surface energies. On 27 pairs, changes were 0.65 J/m² off, where 0.45 was allowed and predicting none gives 0.61, and the values were 0.7 J/m² too high on average, perhaps because the measured faces were oxidised. Changes of metal on one crystal were 0.44 off, against 0.70, and changes of crystal 0.92, against 0.36. The angle was not scored, and the height and the barrier are unchecked. Only six of the listed crystals were compared, and no film of Sb, Bi or a compound.", "properties": {}}, "known_limit": "The work to part is the strained film's, while the metal's surface energy is the unstrained one. The contact angle, the cap on the work of adhesion and any interface energy therefore mix the two, and may be biased where the strain changes the film's area by over 5%, as it does in this cell. The size of that bias wasn't calculated.", "warnings": ["To fit the cell, the film is strained by over 7% in one direction, far more than a thick film would hold. The work to part is that strained film's, while the metal's surface energy, which sets the contact angle and caps the work of adhesion, is the unstrained one.", "The film is perfectly ordered, and none of its elements is let gather at a face. Its contact angle is only formal."], "work_of_adhesion_J_per_m2": 1.98, "work_to_part_J_per_m2": 1.98, "work_to_part_before_sides_relax_J_per_m2": 2.87, "work_to_part_by_PET_MAD_J_per_m2": 1.55, "given_back_as_sides_relax_J_per_m2": {"film": 0.16, "ceramic": 0.73}, "contact_angle_degrees": 89, "metal_surface_energy_J_per_m2": 1.95, "ceramic_surface_energy_mean_of_both_faces_J_per_m2": 3.14, "first_layer_above_highest_ceramic_atom_angstrom": 1.45, "first_layer_to_nearest_ceramic_atom": {"Cu–Si": {"least_angstrom": 2.27, "mean_angstrom": 2.76, "film_atoms": 11, "film_atoms_near_the_least": 6, "near_means_within_angstrom": 0.35}, "Cu–N": {"least_angstrom": 1.93, "mean_angstrom": 2.27, "film_atoms": 11, "film_atoms_near_the_least": 8, "near_means_within_angstrom": 0.35}, "Pd–Si": {"least_angstrom": 2.24, "mean_angstrom": 2.6, "film_atoms": 11, "film_atoms_near_the_least": 6, "near_means_within_angstrom": 0.35}, "Pd–N": {"least_angstrom": 2.15, "mean_angstrom": 2.43, "film_atoms": 11, "film_atoms_near_the_least": 8, "near_means_within_angstrom": 0.35}}, "in_the_top_angstrom_of_a_cell_of_the_bare_face": "4 N and 3 Si", "area_angstrom2": 149.9, "film_principal_strains": [0.0807, 0.0134], "angle_as_laid_between_film_shortest_in_plane_bond_and_face_shortest_repeat_degrees": 19.1, "k_mesh": [4, 2, 1], "electron_barrier_with_HSE06_edges_eV": 4.07, "ceramic_HSE06_gap_on_its_mesh_eV": 5.77, "barrier_range_over_the_middle_atoms_eV": 0.79, "barrier_definition": "The bulk's HSE06 conduction edge, lined up on the electrostatic potential at the slab's middle atoms, less the slab's r²SCAN+rVV10 Fermi level. The range is the span of those atoms' line-ups. That span is between single sites of a thin, relaxed slab, and isn't the mean's error. In 173 test designs the innermost atoms alone moved the mean by at most about 0.25 eV.", "bulk_HSE06_and_r2SCAN_edges_seconds_on_16_CPUs": 40, "crystals": ["CuPd is indexed in Pm-3m, with a = 2.966 Å, as DFT relaxed it. It started from the Crystallography Open Database's entry 9008813, which PET-MAD relaxed first."], "structure_relaxed_by_PET_MAD": {"cell_angstrom": [[7.595, 0.0, 0.0], [3.798, 19.733, 0.0], [0.0, 0.0, 26.918]], "elements": ["Si", "Si", "Si", "Si", "Si", "Si", "Si", "Si", "Si", "N", "N", "N", "N", "N", "N", "N", "N", "N", "N", "N", "N", "Si", "Si", "Si", "Si", "Si", "Si", "Si", "Si", "Si", "N", "N", "N", "N", "N", "N", "N", "N", "N", "N", "N", "N", "Si", "Si", "Si", "Si", "Si", "Si", "Si", "Si", "Si", "N", "N", "N", "N", "N", "N", "N", "N", "N", "N", "N", "N", "Si", "Si", "Si", "Si", "Si", "Si", "Si", "Si", "Si", "N", "N", "N", "N", "N", "N", "N", "N", "N", "N", "N", "N", "Si", "Si", "Si", "Si", "Si", "Si", "Si", "Si", "Si", "N", "N", "N", "N", "N", "N", "N", "N", "N", "N", "N", "N", "Si", "Si", "Si", "Si", "Si", "Si", "Si", "Si", "Si", "N", "N", "N", "N", "N", "N", "N", "N", "N", "N", "N", "N", "Pd", "Pd", "Pd", "Pd", "Pd", "Pd", "Pd", "Pd", "Pd", "Pd", "Pd", "Cu", "Cu", "Cu", "Cu", "Cu", "Cu", "Cu", "Cu", "Cu", "Cu", "Cu", "Pd", "Pd", "Pd", "Pd", "Pd", "Pd", "Pd", "Pd", "Pd", "Pd", "Pd", "Cu", "Cu", "Cu", "Cu", "Cu", "Cu", "Cu", "Cu", "Cu", "Cu", "Cu", "Pd", "Pd", "Pd", "Pd", "Pd", "Pd", "Pd", "Pd", "Pd", "Pd", "Pd", "Cu", "Cu", "Cu", "Cu", "Cu", "Cu", "Cu", "Cu", "Cu", "Cu", "Cu", "Pd", "Pd", "Pd", "Pd", "Pd", "Pd", "Pd", "Pd", "Pd", "Pd", "Pd", "Cu", "Cu", "Cu", "Cu", "Cu", "Cu", "Cu", "Cu", "Cu", "Cu", "Cu"], "positions_angstrom": [[5.374, 4.94, 6.086], [9.172, 11.517, 6.086], [5.374, 18.095, 6.086], [7.376, 2.885, 6.134], [3.579, 9.463, 6.134], [7.376, 16.04, 6.134], [3.218, 6.413, 6.392], [7.016, 12.99, 6.392], [10.813, 19.568, 6.392], [1.299, 0.071, 6.286], [5.097, 6.649, 6.286], [8.894, 13.226, 6.286], [6.45, 1.471, 6.015], [2.652, 8.049, 6.015], [6.45, 14.626, 6.015], [3.501, 4.756, 5.941], [7.298, 11.334, 5.941], [3.501, 17.911, 5.941], [6.804, 4.268, 5.5], [3.006, 10.845, 5.5], [6.804, 17.423, 5.5], [5.332, 1.457, 7.413], [9.129, 8.035, 7.413], [5.332, 14.612, 7.413], [3.554, 3.791, 7.425], [7.352, 10.368, 7.425], [3.554, 16.946, 7.425], [2.172, 1.129, 7.339], [5.97, 7.707, 7.339], [9.767, 14.284, 7.339], [1.731, 6.329, 7.454], [5.529, 12.906, 7.454], [9.326, 19.484, 7.454], [5.205, 4.229, 7.655], [9.003, 10.807, 7.655], [5.205, 17.384, 7.655], [1.021, 2.484, 7.339], [4.819, 9.061, 7.339], [8.616, 15.638, 7.339], [3.681, 2.038, 7.194], [7.478, 8.616, 7.194], [3.681, 15.193, 7.194], [6.004, 5.059, 8.875], [9.802, 11.636, 8.875], [6.004, 18.214, 8.875], [7.807, 2.671, 8.875], [4.01, 9.248, 8.875], [7.807, 15.826, 8.875], [1.379, 5.426, 8.875], [5.176, 12.003, 8.875], [8.974, 18.581, 8.875], [2.391, 0.204, 8.875], [6.189, 6.781, 8.875], [9.986, 13.359, 8.875], [6.223, 1.969, 8.875], [2.426, 8.546, 8.875], [6.223, 15.124, 8.875], [2.779, 4.405, 8.875], [6.576, 10.982, 8.875], [10.374, 17.56, 8.875], [7.595, 4.385, 8.875], [3.798, 10.962, 8.875], [7.595, 17.54, 8.875], [5.397, 1.505, 10.306], [1.547, 8.099, 10.269], [5.415, 14.648, 10.315], [3.636, 3.876, 10.299], [7.395, 10.466, 10.339], [3.627, 17.071, 10.329], [2.433, 1.182, 10.322], [6.154, 7.72, 10.38], [10.052, 14.344, 10.331], [1.417, 6.36, 10.361], [5.28, 12.91, 10.381], [9.028, 19.509, 10.354], [5.216, 4.6, 10.368], [8.971, 11.218, 10.335], [5.214, 17.77, 10.362], [1.002, 2.188, 10.332], [4.828, 8.806, 10.302], [8.632, 15.334, 10.324], [3.821, 2.178, 10.223], [7.552, 8.729, 10.313], [3.838, 15.352, 10.277], [6.017, 5.085, 11.83], [2.319, 11.667, 11.685], [6.107, 18.234, 11.747], [7.805, 2.705, 11.828], [3.983, 9.351, 11.7], [7.842, 15.789, 11.831], [1.562, 5.43, 11.83], [5.323, 12.032, 11.919], [9.044, 18.592, 11.856], [2.53, 0.214, 11.711], [5.828, 6.816, 11.829], [10.094, 13.381, 11.742], [6.145, 2.184, 11.712], [2.346, 8.87, 11.526], [6.23, 15.217, 11.696], [2.726, 4.166, 11.744], [6.608, 10.807, 11.876], [10.397, 17.514, 11.791], [7.653, 4.495, 12.062], [3.894, 11.03, 11.93], [7.662, 17.513, 11.967], [5.436, 1.541, 13.142], [2.188, 8.205, 13.096], [5.52, 14.764, 13.198], [3.501, 3.9, 13.29], [7.627, 10.503, 13.288], [3.672, 17.33, 13.287], [1.663, 0.443, 13.192], [4.446, 6.747, 13.018], [9.195, 13.48, 13.21], [2.435, 6.496, 12.952], [5.455, 13.062, 13.284], [9.209, 19.614, 13.186], [4.872, 4.996, 13.187], [8.867, 11.702, 13.077], [5.078, 18.404, 13.174], [8.334, 1.84, 13.179], [4.043, 8.461, 13.203], [8.387, 14.967, 13.269], [3.954, 2.281, 13.537], [8.337, 8.912, 13.71], [4.163, 15.72, 13.484], [12.417, 8.174, 15.19], [6.887, 10.221, 15.403], [9.399, 12.003, 15.19], [14.563, 15.394, 14.959], [11.785, 13.437, 15.188], [9.567, 17.216, 15.078], [11.804, 18.93, 15.299], [16.766, 22.377, 15.278], [14.237, 20.78, 15.102], [11.431, 24.422, 15.186], [9.989, 6.343, 15.191], [7.412, 7.554, 15.085], [9.606, 9.326, 15.321], [11.961, 10.89, 15.237], [9.488, 14.683, 15.199], [14.278, 12.749, 14.996], [12.028, 16.089, 15.379], [14.36, 18.097, 15.159], [11.678, 21.738, 15.076], [9.165, 19.673, 15.142], [13.81, 23.548, 15.281], [16.528, 25.221, 15.143], [6.395, 6.198, 17.184], [8.785, 7.912, 17.292], [11.146, 9.709, 17.285], [8.275, 13.423, 17.225], [13.451, 11.714, 17.303], [10.784, 15.091, 17.319], [13.331, 16.964, 17.27], [10.553, 20.536, 17.193], [15.724, 18.694, 17.25], [12.942, 22.264, 17.281], [15.398, 24.062, 17.245], [13.771, 8.748, 17.319], [8.604, 10.669, 17.296], [10.871, 12.393, 17.269], [8.283, 16.058, 17.196], [13.381, 14.344, 17.131], [10.712, 17.775, 17.294], [13.236, 19.618, 17.245], [10.453, 23.205, 17.256], [15.579, 21.321, 17.302], [12.804, 24.947, 17.281], [11.41, 6.976, 17.253], [12.42, 8.157, 19.32], [7.241, 9.951, 19.32], [9.658, 11.745, 19.32], [14.491, 15.332, 19.32], [12.074, 13.538, 19.32], [9.313, 17.126, 19.32], [11.729, 18.92, 19.32], [16.562, 22.508, 19.32], [14.146, 20.714, 19.32], [11.384, 24.302, 19.32], [10.003, 6.363, 19.32], [7.414, 7.26, 19.32], [9.83, 9.054, 19.32], [12.247, 10.848, 19.32], [9.485, 14.435, 19.32], [14.664, 12.642, 19.32], [11.902, 16.229, 19.32], [14.318, 18.023, 19.32], [11.557, 21.611, 19.32], [9.14, 19.817, 19.32], [13.973, 23.405, 19.32], [16.39, 25.199, 19.32], [6.206, 6.363, 21.418], [8.622, 8.157, 21.418], [11.039, 9.951, 21.418], [8.277, 13.538, 21.418], [13.455, 11.745, 21.418], [10.694, 15.332, 21.418], [13.11, 17.126, 21.418], [10.348, 20.714, 21.418], [15.527, 18.92, 21.418], [12.765, 22.508, 21.418], [15.182, 24.302, 21.418], [13.628, 9.054, 21.418], [8.45, 10.848, 21.418], [10.866, 12.642, 21.418], [8.104, 16.229, 21.418], [13.283, 14.435, 21.418], [10.521, 18.023, 21.418], [12.938, 19.817, 21.418], [10.176, 23.405, 21.418], [15.354, 21.611, 21.418], [12.592, 25.199, 21.418], [11.211, 7.26, 21.418]]}, "structure_relaxed_by_DFT": {"cell_angstrom": [[7.595, 0.0, 0.0], [3.798, 19.733, 0.0], [0.0, 0.0, 26.918]], "elements": ["Si", "Si", "Si", "Si", "Si", "Si", "Si", "Si", "Si", "N", "N", "N", "N", "N", "N", "N", "N", "N", "N", "N", "N", "Si", "Si", "Si", "Si", "Si", "Si", "Si", "Si", "Si", "N", "N", "N", "N", "N", "N", "N", "N", "N", "N", "N", "N", "Si", "Si", "Si", "Si", "Si", "Si", "Si", "Si", "Si", "N", "N", "N", "N", "N", "N", "N", "N", "N", "N", "N", "N", "Si", "Si", "Si", "Si", "Si", "Si", "Si", "Si", "Si", "N", "N", "N", "N", "N", "N", "N", "N", "N", "N", "N", "N", "Si", "Si", "Si", "Si", "Si", "Si", "Si", "Si", "Si", "N", "N", "N", "N", "N", "N", "N", "N", "N", "N", "N", "N", "Si", "Si", "Si", "Si", "Si", "Si", "Si", "Si", "Si", "N", "N", "N", "N", "N", "N", "N", "N", "N", "N", "N", "N", "Pd", "Pd", "Pd", "Pd", "Pd", "Pd", "Pd", "Pd", "Pd", "Pd", "Pd", "Cu", "Cu", "Cu", "Cu", "Cu", "Cu", "Cu", "Cu", "Cu", "Cu", "Cu", "Pd", "Pd", "Pd", "Pd", "Pd", "Pd", "Pd", "Pd", "Pd", "Pd", "Pd", "Cu", "Cu", "Cu", "Cu", "Cu", "Cu", "Cu", "Cu", "Cu", "Cu", "Cu", "Pd", "Pd", "Pd", "Pd", "Pd", "Pd", "Pd", "Pd", "Pd", "Pd", "Pd", "Cu", "Cu", "Cu", "Cu", "Cu", "Cu", "Cu", "Cu", "Cu", "Cu", "Cu", "Pd", "Pd", "Pd", "Pd", "Pd", "Pd", "Pd", "Pd", "Pd", "Pd", "Pd", "Cu", "Cu", "Cu", "Cu", "Cu", "Cu", "Cu", "Cu", "Cu", "Cu", "Cu"], "positions_angstrom": [[5.374, 4.94, 6.086], [9.172, 11.517, 6.086], [5.374, 18.095, 6.086], [7.376, 2.885, 6.134], [3.579, 9.463, 6.134], [7.376, 16.04, 6.134], [3.218, 6.413, 6.392], [7.016, 12.99, 6.392], [10.813, 19.568, 6.392], [1.299, 0.071, 6.286], [5.097, 6.649, 6.286], [8.894, 13.226, 6.286], [6.45, 1.471, 6.015], [2.652, 8.049, 6.015], [6.45, 14.626, 6.015], [3.501, 4.756, 5.941], [7.298, 11.334, 5.941], [3.501, 17.911, 5.941], [6.804, 4.268, 5.5], [3.006, 10.845, 5.5], [6.804, 17.423, 5.5], [5.332, 1.457, 7.413], [9.129, 8.035, 7.413], [5.332, 14.612, 7.413], [3.554, 3.791, 7.425], [7.352, 10.368, 7.425], [3.554, 16.946, 7.425], [2.172, 1.129, 7.339], [5.97, 7.707, 7.339], [9.767, 14.284, 7.339], [1.731, 6.329, 7.454], [5.529, 12.906, 7.454], [9.326, 19.484, 7.454], [5.205, 4.229, 7.655], [9.003, 10.807, 7.655], [5.205, 17.384, 7.655], [1.021, 2.484, 7.339], [4.819, 9.061, 7.339], [8.616, 15.638, 7.339], [3.681, 2.038, 7.194], [7.478, 8.616, 7.194], [3.681, 15.193, 7.194], [6.004, 5.059, 8.875], [9.802, 11.636, 8.875], [6.004, 18.214, 8.875], [7.807, 2.671, 8.875], [4.01, 9.248, 8.875], [7.807, 15.826, 8.875], [1.379, 5.426, 8.875], [5.176, 12.003, 8.875], [8.974, 18.581, 8.875], [2.391, 0.204, 8.875], [6.189, 6.781, 8.875], [9.986, 13.359, 8.875], [6.223, 1.969, 8.875], [2.426, 8.546, 8.875], [6.223, 15.124, 8.875], [2.779, 4.405, 8.875], [6.576, 10.982, 8.875], [10.374, 17.56, 8.875], [7.595, 4.385, 8.875], [3.798, 10.962, 8.875], [7.595, 17.54, 8.875], [5.391, 1.508, 10.302], [1.55, 8.103, 10.272], [5.417, 14.645, 10.314], [3.63, 3.877, 10.299], [7.395, 10.468, 10.338], [3.619, 17.063, 10.32], [2.432, 1.182, 10.324], [6.158, 7.722, 10.377], [10.052, 14.342, 10.331], [1.412, 6.363, 10.358], [5.275, 12.908, 10.375], [9.016, 19.512, 10.347], [5.206, 4.601, 10.363], [8.968, 11.215, 10.332], [5.203, 17.767, 10.359], [1.002, 2.186, 10.329], [4.829, 8.803, 10.301], [8.636, 15.337, 10.322], [3.817, 2.18, 10.221], [7.554, 8.73, 10.308], [3.84, 15.346, 10.271], [6.014, 5.081, 11.819], [2.316, 11.658, 11.686], [6.082, 18.238, 11.748], [7.798, 2.71, 11.819], [3.988, 9.348, 11.702], [7.845, 15.793, 11.83], [1.556, 5.429, 11.826], [5.319, 12.027, 11.911], [9.021, 18.59, 11.845], [2.533, 0.214, 11.713], [5.848, 6.812, 11.822], [10.102, 13.372, 11.734], [6.144, 2.183, 11.699], [2.35, 8.874, 11.526], [6.244, 15.202, 11.687], [2.717, 4.167, 11.742], [6.609, 10.811, 11.871], [10.354, 17.49, 11.762], [7.649, 4.494, 12.045], [3.895, 11.025, 11.932], [7.636, 17.518, 11.976], [5.45, 1.54, 13.14], [2.2, 8.201, 13.093], [5.54, 14.761, 13.192], [3.497, 3.89, 13.29], [7.619, 10.508, 13.303], [3.619, 17.317, 13.262], [1.65, 0.447, 13.19], [4.468, 6.743, 13.017], [9.231, 13.488, 13.223], [2.431, 6.498, 12.937], [5.454, 13.058, 13.272], [9.229, 19.609, 13.171], [4.869, 4.988, 13.164], [8.866, 11.698, 13.07], [4.985, 18.433, 13.114], [8.338, 1.853, 13.163], [4.056, 8.45, 13.194], [8.408, 14.975, 13.26], [3.962, 2.271, 13.534], [8.35, 8.913, 13.707], [4.178, 15.724, 13.435], [12.46, 8.16, 15.161], [6.818, 10.221, 15.38], [9.344, 12.008, 15.174], [14.563, 15.397, 14.942], [11.721, 13.457, 15.124], [9.576, 17.203, 15.033], [11.923, 18.847, 15.259], [16.804, 22.356, 15.238], [14.267, 20.713, 15.086], [11.433, 24.412, 15.157], [10.038, 6.273, 15.145], [7.459, 7.562, 15.044], [9.586, 9.334, 15.306], [11.904, 10.908, 15.204], [9.442, 14.687, 15.223], [14.209, 12.745, 14.956], [12.03, 16.07, 15.318], [14.495, 18.053, 15.165], [11.733, 21.731, 15.055], [9.233, 19.648, 15.107], [13.789, 23.478, 15.267], [16.544, 25.2, 15.116], [6.401, 6.182, 17.143], [8.799, 7.902, 17.235], [11.161, 9.705, 17.24], [8.239, 13.442, 17.184], [13.413, 11.764, 17.246], [10.79, 15.126, 17.272], [13.322, 16.975, 17.213], [10.585, 20.521, 17.129], [15.76, 18.717, 17.22], [12.951, 22.247, 17.25], [15.4, 24.069, 17.179], [13.808, 8.717, 17.284], [8.597, 10.659, 17.246], [10.845, 12.422, 17.217], [8.269, 16.076, 17.157], [13.35, 14.364, 17.071], [10.718, 17.794, 17.24], [13.255, 19.61, 17.222], [10.457, 23.186, 17.215], [15.599, 21.331, 17.256], [12.81, 24.945, 17.233], [11.427, 6.978, 17.205], [12.422, 8.165, 19.253], [7.243, 9.958, 19.253], [9.66, 11.752, 19.253], [14.493, 15.34, 19.253], [12.076, 13.546, 19.253], [9.314, 17.134, 19.253], [11.731, 18.928, 19.253], [16.564, 22.516, 19.253], [14.148, 20.722, 19.253], [11.386, 24.31, 19.253], [10.005, 6.371, 19.253], [7.416, 7.268, 19.253], [9.832, 9.062, 19.253], [12.249, 10.856, 19.253], [9.487, 14.443, 19.253], [14.666, 12.649, 19.253], [11.904, 16.237, 19.253], [14.32, 18.031, 19.253], [11.558, 21.619, 19.253], [9.142, 19.825, 19.253], [13.975, 23.412, 19.253], [16.392, 25.206, 19.253], [6.208, 6.371, 21.35], [8.624, 8.165, 21.35], [11.041, 9.959, 21.35], [8.279, 13.546, 21.35], [13.457, 11.752, 21.35], [10.695, 15.34, 21.35], [13.112, 17.134, 21.35], [10.35, 20.722, 21.35], [15.529, 18.928, 21.35], [12.767, 22.516, 21.35], [15.183, 24.31, 21.35], [13.63, 9.062, 21.35], [8.451, 10.855, 21.35], [10.868, 12.649, 21.35], [8.106, 16.237, 21.35], [13.285, 14.443, 21.35], [10.523, 18.031, 21.35], [12.939, 19.825, 21.35], [10.178, 23.412, 21.35], [15.356, 21.619, 21.35], [12.594, 25.206, 21.35], [11.213, 7.268, 21.35]]}, "notes_on_the_results": {"warnings": ["Relaxed from where they part, the two sides would give 2.09 J/m². The work to part is less, since a side lies lower when it's relaxed as it was first made."]}, "run_times": ["search of a film's placings with PET-MAD (214 atoms): 208 s on 16 vCPUs (AMD EPYC).", "r²SCAN+rVV10 relaxation of a slab, 5 runs (88 to 214 atoms): 236 to 2,324 s each on 16 vCPUs (Intel Xeon).", "r²SCAN+rVV10 levels of a slab (214 atoms): 565 s on 16 vCPUs (Intel Xeon)."]}